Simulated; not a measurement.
{"formula": "In3S4", "space_group": "Fd-3m", "property": "vacancy", "of": {"defect": "S vacancy", "charge": 0}, "method": {"name": "r²SCAN supercell, relaxed in a fixed cell", "program": "dft", "known_error": "In 25 pure metals the vacancy's energy was 0.3 eV from the measured one on average and up to 1.1 eV off; no alloy or metallic compound was checked, and of magnetic compounds only two oxides, whose O vacancies were 0.3 and 0.9 eV too high."}, "notes": ["It is in a supercell of 56 atoms that repeats every 11.1 Å.", "Its cell was run without spin, so no moment was looked for.", "In the compound the chemical potential of S is at most its element's, and wherever it is lower, the vacancy costs less by as much.", "The remaining notes are on the crystal's structure and ground state.", "A real form can lie above another if it is made at high pressure or temperature. DFT can also misrank two forms, as r²SCAN puts rutile above anatase, and hcp Co above bcc."], "caution": "Some of these results are doubtful; see the notes after them.", "values": {"formation_energy_with_its_atom_put_in_its_element_eV": 0.35, "the_same_with_no_atom_moved_eV": 2.58, "element_as": "orthorhombic S₈ (space group Fddd)", "change_of_net_moment_muB": null}, "structure": {"origin_choice": 2, "cell": {"a": 11.052}, "sites": [["In", "8a", 0.125, 0.125, 0.125], ["In", "16d", 0.5, 0.5, 0.5], ["S", "32e", 0.2585, 0.2585, 0.2585]], "relaxed_in": "r²SCAN", "starting_structure": "a calculated one from the Materials Project"}, "ground_state": {"method": "r²SCAN", "program": "dft", "energy_above_hull_meV_per_atom": 74, "magnetic_order": "none"}, "notes_on_the_results": {"notes": ["Another defect let the crystal relax to a form that is 10 meV per atom lower, so the crystal may be unstable, though in a metal so small a gain may come from the sampling of k-points.", "Relaxing moves the nearest atoms: 4 In by 0.42 to 1.08 Å inwards. The distances that shorten by 0.4 Å or more, to under 3.6 Å, are 3 In–In from 4.58 to 3.25 Å and 3 In–In from 3.91 to 3.36 Å.", "The final run's finer k-points raised the vacancy's energy by 0.11 eV, which is included. The vacancy is set against the supercell relaxed without it, which lies 0.03 eV under the undistorted crystal. A learned potential (PET-OMat) gave DFT its first guess, and found no other low minimum by pushing the atoms around this vacancy. From the undistorted crystal, DFT reached the same energy.", "The remaining notes are on the crystal's structure and ground state.", "Another structure of this formula, one from Alexandria in space group R-3m, lies 17 meV per atom below the crystal."]}, "run_times": {"this_property": ["The learned potential PET-OMat, relaxations of a supercell with a vacancy (55 atoms, 1 defect position): 36 s on 16 vCPUs (Intel Xeon).", "r²SCAN relaxation in a fixed cell, 2 runs (3×3×3 k-mesh): 39 s (56 atoms, 7 steps) and 94 s (55 atoms, 12 steps) on 16 vCPUs.", "r²SCAN relaxation in a fixed cell (55 atoms, 3×3×3 k-mesh, 14 steps): 5.3 min on 4 vCPUs (AMD EPYC).", "r²SCAN single point, 3 runs: from 8 s (14 atoms, 108 k-points) to 69 s (55 atoms, 3×3×3 k-mesh) on 4 vCPUs, summing to 88 s.", "r²SCAN single point, 2 runs (108 k-points): 4 s (56 atoms) and 5 s (55 atoms) on one H100 GPU.", "Together these used 72 vCPU-minutes and 9 s of an H100.", "Its runs, timed or not, include those on the perfect crystal, but not any shared ones behind its element's energy."]}}